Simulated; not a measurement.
{"defect": "interstitial F", "place": "1.6 Å from the electrode's outer plane at interface 1", "stack": "amorphous SiO₂ between W(110) electrodes with 1.8 more O per nm²", "series": ["Interstitial F, in a stack of amorphous SiO₂ between W(110) electrodes with 1.8 more O per nm², by its depth", "Interstitials at interface 1, in a stack of amorphous SiO₂ between W(110) electrodes with 1.8 more O per nm², by the element", "Interstitial F at the interface, for amorphous SiO₂ between electrodes, by the electrode"], "model": "The clean cell has 210 atoms and an area of 114 Å², with sides of 10.4 and 11.0 Å. It repeats the electrode and the oxide with no vacuum, so it's a shorted capacitor with two interfaces, whose outer planes of metal are 19.6 Å apart. The electrode is 5 atomic planes of bcc W(110). It has r²SCAN's lattice. The oxide has 2 O atoms beyond its formula for each interface. The learned potential PET-MAD melted the oxide and cooled it over 19 ps to its bulk's density, with springs that kept the electrode whole, the silica fully bonded and the layers from mixing. r²SCAN took the lowest of 2 such stacks, tried 28 local disturbances on it (none of the last round lowered it by over 0.06 eV), and relaxed its atoms and period. It is one model, and a real interface has many structures. A barrier comes from a straight line through the oxide's inner potentials, extended towards the metal, though in a glass they can bend. ", "method": "Plane-wave PAW DFT in our DFT code, with waves that fade out about a cutoff of 510 eV and end at 561, a shifted 2×2×1 k-mesh and 0.2 eV of Gaussian smearing, extrapolated to none. The meta-GGA r²SCAN relaxed all the atoms. The screened hybrid HSE06, the meta-GGA LAK and the GGA PBEsol are single points on its structures. Each functional's last run had a search for lower electronic states, and a free spin unless a note says otherwise. A hybrid gives the oxide the widest gap of these, and is the least suited to the metal. The learned potential PET-MAD tried it in 14 voids of this region, and relaxed 28 more starts around the best. r²SCAN relaxed 5 of the resulting forms. Before r²SCAN's lowest form was chosen, another learned potential relaxed 64 distortions of the best so far, and r²SCAN relaxed 2 of the new forms that it gave. The lattice is the clean stack's. Every formation energy includes r²SCAN's step to a 4×4×1 mesh, which is +0.01 eV. The oxide's band edges are its bulk's in the same functional, lined up by the potential at its inner atoms. A glass's lie in the tails of its bands. The cell is neutral, so any charge on the defect comes from the electrodes, whose Fermi level sets it. Every value is for this cell's 8.8 × 10¹³ defects per cm², with no correction to a lone defect. Inside the oxide that density favours smaller charges, lowers a positive defect's levels and raises a negative one's. No value has vibrations or temperature.", "known_errors": "Against 10 measured barriers for electrons, in stacks with stoichiometric interfaces, HSE06 was 1.34 eV off on average (42% of their size), mostly too low. That failed our check, as it did no better between like cases than predicting no change. Against 8 measured barriers for electrons, in stacks with oxidised interfaces, HSE06 was 0.80 eV off on average (25% of their size), mostly too low. That failed our check, as it did no better between like cases than predicting no change. A defect's shift of the barrier had the measured sign in 9 of 9 cases in HSE06, as a median over sites, though 7 of those medians were under 0.1 eV. No formation energy or size of a shift was checked. Where this model's barriers differ from a real gate's, a defect inside the oxide can take another charge there, and its energy differs by about its charge times that. In r²SCAN, doubling the cell's area (at one k-point) lowered the formation energies of charged defects inside the oxide by 0.07 to 0.21 eV in HfO₂ (four cases, averaging 3.5% of their mean size) and by 0.4 to 0.5 eV in SiO₂ (three, 23%). It moved two in amorphous Al₂O₃ by −0.1 and +0.7 eV, the second of which had rebuilt the small cell's glass, and two at an interface by up to 0.06 eV. A harder search, from other random starts, agreed within 0.02 eV in 22 of 23 sampled cases, and lowered one O vacancy in a glass by 1.4 eV (23%). Both used only PET-MAD. Further starts from another learned potential lowered 5 of 50 cases by over 0.1 eV, by a median of 0.4 eV (19%) and up to 4.8, and the method says whether this case had those. No search annealed, so a lower form can still be missed, above all in a glass.", "notes": ["In LAK the program warned that some Bader basins are unstable, as they can be in a metal, so those atoms' charges are less sure."], "conventions": "A formation energy exchanges atoms with F₂ molecules. Edges and peaks count from the Fermi level, and the near atoms' places from the defect, with z rising through the oxide from interface 1 to 2. The barrier runs from the Fermi level to the oxide's conduction edge. The bands' shift fades towards a far electrode because the two are shorted. The barrier's shift follows that of the bands back to the nearer interface, and a positive one raises the electrode's effective work function. A peak is one in the density of Kohn–Sham states on the oxide's atoms near the defect, between −5 and +2.8 eV, and isn't a charge transition level. An orbital of both spins that lay wholly on those atoms would count as two states.", "formation_energy_eV": {"HSE06": -3.76, "LAK": -4.05, "r²SCAN": -4.02, "PBEsol": -3.79}, "electron_barrier_of_the_clean_interface_eV": {"HSE06": 2.82, "LAK": 2.27, "r²SCAN": 2.51, "PBEsol": 2.14}, "shift_of_that_barrier_eV": {"HSE06": 0.07, "LAK": 0.07, "r²SCAN": 0.06, "PBEsol": 0.05}, "agreement_of_the_functionals": {"formation_energy": "the same sign in all, with a spread of 0.29 eV, or 7% of its mean size", "shift_of_the_barrier": "the same sign in all, with a spread of 0.02 eV, or 32% of its mean size"}, "relaxed_structure": {"r²SCAN": {"bonds_angstrom": {"F211": {"W75": 2.12, "W74": 2.19}}, "largest_move_of_a_host_atom_angstrom": {"within 5 Å": 0.1, "beyond": 0.05}, "near_atoms_angstrom": {"F211": [0.0, 0.0, 0.0], "W75": [-1.15, 0.5, -1.71], "W74": [1.52, -0.24, -1.56], "O138": [1.07, 2.47, 0.57], "O120": [2.85, -0.16, 0.14], "W79": [-1.0, -2.3, -1.64], "O108": [-0.83, -2.14, 1.97], "Si157": [-0.15, 2.63, 1.62], "O155": [-1.52, 2.64, 0.71], "O92": [-2.68, -0.3, 1.64], "O83": [1.74, -2.2, 1.49], "W70": [1.29, 2.62, -1.36], "O122": [-0.08, 1.58, 2.89], "Si107": [0.39, -3.03, 1.41], "Si197": [-2.35, -1.87, 1.52], "O146": [0.06, -3.43, -0.16], "O95": [-2.49, -2.38, -0.05]}}}, "other_minima_without_the_electronic_search": {"r²SCAN": [{"eV_higher": 0.04, "bonded_to": "one W"}, {"eV_higher": 0.26, "bonded_to": "two W"}, {"eV_higher": 0.33, "bonded_to": "two W"}, {"eV_higher": 0.66, "bonded_to": "two W"}]}, "electrons": {"HSE06": {"oxide_edges_nearest_the_defect_in_the_clean_stack_eV": {"valence": -4.65, "conduction": 2.82}, "those_edges_as_the_layer_of_defects_shifts_them_eV": {"valence": -4.6, "conduction": 2.87}, "peaks_that_it_adds_in_that_gap": "none found", "bader_electrons_gained_by_the_electrode": -0.68, "bader_charges": {"F211": -0.76, "W75": 0.29, "W74": 0.52}, "their_changes_from_the_clean_stack": {"W75": 0.3, "W74": 0.23}, "spin_on_the_near_atoms_muB": 0.0, "shift_of_the_oxide's_bands_eV_by_distance_from_that_interface": {"4 Å": 0.05, "8 Å": 0.05, "10 Å": 0.03, "13 Å": 0.02, "16 Å": 0.01}}, "LAK": {"oxide_edges_nearest_the_defect_in_the_clean_stack_eV": {"valence": -3.95, "conduction": 2.27}, "those_edges_as_the_layer_of_defects_shifts_them_eV": {"valence": -3.9, "conduction": 2.32}, "peaks_that_it_adds_in_that_gap": "none found", "bader_electrons_gained_by_the_electrode": -0.68, "bader_charges": {"F211": -0.76, "W75": 0.28, "W74": 0.5}, "their_changes_from_the_clean_stack": {"W75": 0.28, "W74": 0.22}, "spin_on_the_near_atoms_muB": 0.0, "shift_of_the_oxide's_bands_eV_by_distance_from_that_interface": {"4 Å": 0.04, "8 Å": 0.04, "10 Å": 0.03, "13 Å": 0.02, "16 Å": 0.01}}, "r²SCAN": {"oxide_edges_nearest_the_defect_in_the_clean_stack_eV": {"valence": -3.85, "conduction": 2.51}, "those_edges_as_the_layer_of_defects_shifts_them_eV": {"valence": -3.81, "conduction": 2.55}, "peaks_that_it_adds_in_that_gap": "none found", "bader_electrons_gained_by_the_electrode": -0.67, "bader_charges": {"F211": -0.74, "W75": 0.27, "W74": 0.51}, "their_changes_from_the_clean_stack": {"W75": 0.29, "W74": 0.23}, "spin_on_the_near_atoms_muB": 0.0, "shift_of_the_oxide's_bands_eV_by_distance_from_that_interface": {"4 Å": 0.04, "8 Å": 0.04, "10 Å": 0.03, "13 Å": 0.02, "16 Å": 0.01}}, "PBEsol": {"oxide_edges_nearest_the_defect_in_the_clean_stack_eV": {"valence": -3.49, "conduction": 2.14}, "those_edges_as_the_layer_of_defects_shifts_them_eV": {"valence": -3.46, "conduction": 2.17}, "peaks_that_it_adds_in_that_gap": "none found", "bader_electrons_gained_by_the_electrode": -0.63, "bader_charges": {"F211": -0.71, "W75": 0.27, "W74": 0.5}, "their_changes_from_the_clean_stack": {"W75": 0.29, "W74": 0.23}, "spin_on_the_near_atoms_muB": 0.0, "shift_of_the_oxide's_bands_eV_by_distance_from_that_interface": {"4 Å": 0.03, "8 Å": 0.03, "10 Å": 0.02, "13 Å": 0.01, "16 Å": 0.0}}}, "in_a_second_code": {"about": "r²SCAN single points in VASP at 600 eV, on the same structures and 2×2×1 mesh, with and without spin, and with its own molecules' energies and our DFT code's step to the denser mesh.", "formation_energy_eV": -4.03, "shift_of_the_barrier_eV": 0.06}, "run_times": ["survey of an interstitial's places with the learned potential PET-MAD (211 atoms): 126 s on 16 vCPUs (AMD EPYC).", "search of the defect's forms with the learned potential PET-MAD (211 atoms): 457 s on 16 vCPUs (AMD EPYC).", "relaxation with r²SCAN in our DFT code, 8 runs (210 to 211 atoms): 64 to 615 s each on 16 vCPUs (AMD EPYC, AMD EPYC 9755, Intel Xeon, Intel Xeon 6975P-C).", "single point with r²SCAN in our DFT code, 4 runs (210 to 211 atoms): 213 to 641 s each on 32 vCPUs (AMD EPYC, AMD EPYC 9755, Intel Xeon).", "relaxations with a learned potential, and not DFT (211 atoms): 10 s on one shared H100.", "single point with HSE06 in our DFT code (210 atoms): 126 s on one H200.", "single point with HSE06 in our DFT code (211 atoms): 8,544 s on 60 vCPUs (Intel Xeon).", "single point with LAK in our DFT code, 2 runs (210 to 211 atoms): 445 to 1,631 s each on 32 vCPUs (AMD EPYC, AMD EPYC 9755).", "single point with PBEsol in our DFT code, 2 runs (210 to 211 atoms): 182 to 499 s each on 32 vCPUs (AMD EPYC, AMD EPYC 9755)."]}